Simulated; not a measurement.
{"formula": "Ca3Pd2Zn2As4", "space_group": "P-3m1", "property": "plasma frequency and Fermi velocity", "method": {"name": "r²SCAN", "program": "The DFT code and BoltzTraP2 26.3.1", "known_error": "In our tests on 28 metals, its plasma frequencies missed the measured ones by 13% in the median and were mostly too high, most of all in the magnets Fe and FeSn, at 1.7 and 2.6 times the measured."}, "notes": ["BoltzTraP2 interpolated the bands from 800 irreducible k-points. The sums over the Fermi surface are at 300 K, without spin–orbit coupling. The plasma frequency is Drude's, unscreened. All electrons are taken to have one mean free path λ, which isn't calculated. Correlations that make electrons heavier are left out."], "values": {"plasma_frequency_eV": 3.58, "rms_fermi_velocity_1e5_m_per_s": 5.17, "resistivity_times_mean_free_path_1e-16_ohm_m2": 27.5, "lowest_plasma_frequency_eV": 0.64, "highest_plasma_frequency_eV": 4.36, "resistivity_times_mean_free_path_along_best_axis_1e-16_ohm_m2": 18.6, "resistivity_times_mean_free_path_along_worst_axis_1e-16_ohm_m2": 515}, "structure": {"cell": {"a": 4.199, "c": 15.296}, "sites": [["Ca", "1a", 0, 0, 0], ["Ca", "2c", 0, 0, 0.2725], ["Pd", "2d", "1/3", "2/3", 0.1359], ["Zn", "2d", "1/3", "2/3", 0.56], ["As", "2d", "1/3", "2/3", 0.3912], ["As", "2d", "1/3", "2/3", 0.8619]], "relaxed_in": "r²SCAN", "starting_structure": "a calculated one, made by putting other elements into a structure from the Materials Project or the Crystallography Open Database and relaxing it with the learned potential PET-OMat"}, "ground_state": {"method": "r²SCAN", "program": "dft", "energy_above_hull_meV_per_atom": 22, "magnetic_order": "none"}, "notes_on_the_results": {"notes": ["The plasma frequency is 4.36 eV in the ab plane and 0.64 along c, with a root mean square of 3.58.", "The resistivity times λ is 18.6 × 10⁻¹⁶ Ω m² in the ab plane and 515 along c, with a harmonic mean of 27.5."]}, "run_times": {"this_property": ["r²SCAN single point with band energies (11 atoms, 225 k-points, bands at 42 k-points): 18 s on 4 vCPUs (AMD EPYC).", "r²SCAN single point with band energies, 6 runs (11 atoms, 225 k-points): from 29 s (bands at 320 k-points) to 77 s (bands at 800 k-points) on 16 vCPUs, summing to 4.1 min.", "BoltzTraP2, band interpolation and Boltzmann transport, 4 runs (11 atoms, 7 bands): from 5 s (288 irreducible k-points) to 13 s (800 irreducible k-points) on 4 vCPUs (AMD EPYC), summing to 33 s.", "Together these used 70 vCPU-minutes."]}}